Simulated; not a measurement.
{"formula": "FeBO3", "space_group": "R-3c", "property": "the electronic and static permittivities, Born charges and optical vibrations at Γ", "method": {"name": "the dielectric response, starting from the crystal as relaxed in r²SCAN+U (U = 2.5 eV on Fe)", "program": "our DFT code", "run_in": "r²SCAN+U, with HSE06's ε∞", "as_run": ["Our DFT code calculated the vibrations at Γ and the Born charges in r²SCAN+U, from the forces and the Berry phases with atoms moved, for the relaxed crystal, in its magnetic order. Perturbation theory here doesn't take that functional with spin, so the electronic permittivity is HSE06's, on the same structure. In our tests HSE06's electronic permittivity was 5% below the measured one in MnO, and 7 to 25% below PBEsol+U's in four oxides."], "by_quantity": ["birefringence: HSE06, on the structure from r²SCAN+U, of the electrons alone, at long wavelengths; in size", "electronic permittivity: HSE06, on the structure from r²SCAN+U", "refractive index: HSE06, on the structure from r²SCAN+U, of the electrons alone, at long wavelengths"], "in_general": "Perturbation theory gives the electronic permittivity and, except in most magnets, the Born charges. Where it can't take the ground state's functional, another stands in. Harmonic vibrations give the ions' part. Against measurements, r²SCAN's electronic permittivity was typically 5% off (HSE06's 2%), at worst 31% high or 66% low, and the top frequency 3%. Across 120 crystals, r²SCAN's static permittivity was typically 4% off below 20, and 21% above. Our DFT code gives the electrons' response and force constants. A repeat uses VASP. Our own scripts take slopes where runs give only forces or Berry phases, impose symmetry and sum rules, find the modes, and apply Gonze and Lee's formulas."}, "notes": ["Our DFT code calculated the vibrations at Γ and the Born charges in r²SCAN+U, from the forces and the Berry phases with atoms moved, for the relaxed crystal, in its magnetic order. Perturbation theory here doesn't take that functional with spin, so the electronic permittivity is HSE06's, on the same structure. In our tests HSE06's electronic permittivity was 5% below the measured one in MnO, and 7 to 25% below PBEsol+U's in four oxides."], "structure": {"cell": {"a": 4.633, "c": 14.535}, "sites": [["Fe", "6b", 0, 0, 0], ["B", "6a", 0, 0, 0.25], ["O", "18e", 0.2972, 0, 0.25]], "relaxed_in": "r²SCAN+U (U = 2.5 eV on Fe)", "starting_structure": "a measured one from the Crystallography Open Database"}, "values": {"electronic_permittivity": "4.42 (in HSE06, on the structure from r²SCAN+U)", "static_permittivity": 13.9, "refractive_index": "2.103 (in HSE06, on the structure from r²SCAN+U)", "birefringence": "0.069 (in HSE06, on the structure from r²SCAN+U)", "lowest_optical_vibration_at_Γ_in_cm⁻¹": "222 (in r²SCAN+U)", "highest_vibration_at_Γ_without_the_longitudinal_shift_in_cm⁻¹": "1227 (in r²SCAN+U)", "highest_vibration_at_Γ_with_the_longitudinal_shift_in_cm⁻¹": 1377}, "notes_on_the_results": {"notes": ["Electronic permittivity ε∞, with the ions held: 4.52 in the plane of a and b and 4.23 along c, with a mean of 4.42. Well below the gap and above the vibrations, the mean gives a refractive index of 2.103, and the birefringence is 0.069, with the lower index for a field along c.", "Born charges in e, as means over directions: Fe +3.98, B +2.46 (principal values +0.94, +3.22 and +3.22), O −2.15 (principal values −2.80, −2.53 and −1.11).", "Static permittivity, with the ions free and the cell held: 13.4 in the plane of a and b and 14.8 along c, with a mean of 13.9. Of the 9.44 that the ions add to the mean, 3.25 comes from the vibration at 344 cm⁻¹ (kinetic energy 61% O and 34% Fe), 2.77 from that at 232 cm⁻¹ (49% O and 45% Fe) and 1.02 from that at 222 cm⁻¹ (68% Fe and 30% O). The polar vibrations' mean frequency, weighted by what each adds and taken over inverse squares, is 289 cm⁻¹.", "Optical vibrations at Γ, without the longitudinal shift, run from 222 to 1227 cm⁻¹, and number 27. The lowest one's kinetic energy is 68% Fe and 30% O, and the highest one's 76% B and 24% O. With the field that a long polar wave brings, the highest frequency in any direction is 1377 cm⁻¹, and that vibration's kinetic energy is 69% B and 30% O.", "For comparison, the crystal was relaxed again and calculated wholly in PBEsol, with a U of 3.5 eV on Fe. Its volume there is 0.4% smaller. That gives a mean electronic permittivity of 5.85 and a static one of 16.6, with the lowest vibration at 211 cm⁻¹."]}, "run_times": {"this_calculation": ["Our DFT code, r²SCAN+U finite-difference Γ-point phonons with their ground state (10 atoms, 196 k-points, spin-polarised): 89 s on 16 vCPUs (AMD EPYC).", "Our DFT code, r²SCAN+U single point with Berry-phase polarisation (10 atoms, 7×7×7 k-mesh, spin-polarised): 28 s on 4 vCPUs (AMD EPYC).", "Our DFT code, r²SCAN+U single point with Berry-phase polarisation, 5 runs (10 atoms, 7×7×7 k-mesh, spin-polarised): 25 to 50 s each on 16 vCPUs, summing to 2.7 min.", "Our DFT code, HSE06 single point (10 atoms, 4×4×4 k-mesh, spin-polarised): 26 s on 16 vCPUs (Intel Xeon).", "Our DFT code, HSE06 DFPT permittivity and Born charges with their ground state (10 atoms, 4×4×4 k-mesh, 4×4×4 k-mesh for the field's response in a reduced basis, 6×6×6 k-mesh for the sum of the electric susceptibility, 3×3×3 k-mesh for the exact exchange in that response, spin-polarised): 7.1 min on 16 vCPUs (AMD EPYC).", "Our DFT code, PBEsol+U single point, 2 runs (10 atoms, spin-polarised): 5 s (100 k-points) and 9 s (448 k-points) on 4 vCPUs (Intel Xeon).", "Our DFT code, PBEsol+U relaxation (10 atoms, 100 k-points, spin-polarised, 6 steps): 9 s on 4 vCPUs (Intel Xeon).", "Our DFT code, PBEsol+U single point with band energies (10 atoms, 448 k-points, bands at 139 k-points, spin-polarised): 5 s on 16 vCPUs (AMD EPYC).", "Our DFT code, PBEsol+U single point with band energies (10 atoms, 448 k-points, bands at 58 k-points, spin-polarised): 21 s on 4 vCPUs (Intel Xeon).", "Our DFT code, PBEsol+U DFPT Γ-point phonons, permittivity and Born charges with their ground state (10 atoms, 196 k-points, 256-point k-mesh for the field's response in a reduced basis, 840-point k-mesh for the sum of the electric susceptibility, spin-polarised): 1.7 min on 16 vCPUs (AMD EPYC).", "Together these used 3.7 vCPU-hours."]}}